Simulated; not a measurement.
{"formula": "ZnSnO3", "space_group": "R-3", "property": "Bader charges", "method": {"name": "r²SCAN, with Bader's analysis of the density", "program": "our DFT code", "known_error": "In our tests on over 100 crystals, our DFT code's and VASP's mean charges of an element differed by 0.01 e in the median, and by about 0.3 e at most, in perchlorates, where our DFT code's match a calculation with all the electrons."}, "notes": ["A Bader charge is not an oxidation state: in a salt it's usually smaller, and in an alloy it also counts how the atoms share the space.", "Our own script averages the atoms' charges, and gives any maximum of the density on a bond between two like atoms of a non-metal or metalloid to those atoms.", "The values leave out spin–orbit coupling.", "The remaining notes are on the crystal's structure and ground state.", "A real form can lie above another if it is made at high pressure or temperature. DFT can also misrank two forms, as r²SCAN puts rutile above anatase, and hcp Co above bcc.", "The gap of an oxide of Zn, Cd, In or tetravalent Sn in r²SCAN is often half the real one."], "caution": "The crystal's structure or ground state is in some doubt; see the notes after the results.", "structure": {"cell": {"a": 5.299, "c": 14.06}, "sites": [["Zn", "6c", 0, 0, 0.1352], ["Sn", "6c", 0, 0, 0.3503], ["O", "18f", 0.0074, 0.3061, 0.2519]], "relaxed_in": "r²SCAN", "starting_structure": "a calculated one from the Materials Project"}, "values": {"mean_charges_e": {"Zn": 1.38, "Sn": 2.53, "O": -1.3}, "mean_basin_volumes_Å3": {"Zn": 9.4, "Sn": 10.1, "O": 12.5}}, "ground_state": {"method": "r²SCAN", "program": "our DFT code", "energy_above_hull_meV_per_atom": 55, "magnetic_order": "none"}, "notes_on_the_results": {"notes": ["The remaining notes are on the crystal's structure and ground state.", "Another structure of this formula, one from the Materials Project in space group R3c, lies 23 meV per atom below the crystal."]}, "run_times": {"this_property": ["Our DFT code, r²SCAN single point with Bader charges (10 atoms, 7×7×7 k-mesh): 14 s on 4 vCPUs (AMD EPYC)."]}}